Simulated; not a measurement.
{"subject": "A step of wet etching: the Ge–H bond of Ge(SiH₃)₃–H, attacked in water by H₂O₂ with NH₃, as an oxidant, with 3 further water molecules", "context": "The cluster is a free molecule that stands for one site of SiGe, with no lattice to hold it. The etchant is met in the SC-1 clean. Clusters and etchants are crossed systematically, so this needn't be a workable etch, and one step's rate isn't a film's etch rate.", "cluster_smiles": "[SiH3][Ge:1]([SiH3])([SiH3])[H:2]", "etchant_smiles": "[OH:3][OH:4].N", "numbered_atoms": "1 is the centre, 2 leaves it, and 3 or an atom like it attacks, and parts from 4. Protons on N, O, S and halogens are free to move, so the names are of the starting forms.", "total_charge": 0, "method": {"search": "A learned potential (OrbMol-v2), with a correction for the solvent that we fitted to DFT, searched at random for the complexes, intermediates and saddles, with protons passing directly or by way of the other molecules. It kept only paths on which the named etchant breaks the named bond, though a water may bind the centre too, and which leave the cluster's other bonds whole. So an attack by another of the molecules, on another bond or on a capping group may be faster. Most of that search ran on a quicker network that we taught to copy the potential, which then refined the lowest. All structures are closed shells, so no path by way of radicals, or of the solid's own electrons and holes, was searched.", "structures_and_vibrations": "B3LYP-D4 in PySCF, in a C-PCM continuum of water with SMD's radii (but at least 2 Å for metals), then converged the lowest candidates, followed each saddle downhill to both its ends by relaxations in short steps, and gave the vibrations, by differences of its forces. Its basis is def2-SVP on H to F, and def2-TZVP on heavier atoms without the main groups' f functions, with diffuse functions on N, chalcogens and halogens. Every structure, vibration and energy here is from DFT or beyond. ", "energies": "Final energies are single points by PySCF, in the def2-TZVPD basis with density fitting, in SMD's continuum of water at 25 °C, with SMD18's radii for Br and I and at least 2 Å for each metal. Elements past Kr have def2's scalar-relativistic core potentials, and there is no other relativity, no spin–orbit coupling and no counterpoise correction. The second continuum is C-PCM, with 1.2 times the van der Waals radii (1.32 Å for H, and at least 2.4 Å for metals) and no surface tensions. The values in a vacuum are on the same structures. There most ions with two or more negative charges don't bind their last electrons, which only the basis holds in. CCSD(T) is a composite estimate of its basis limit in a vacuum, with ωB97M-V's solvation energy added: Hartree–Fock in quadruple zeta, MP2's correlation extrapolated from triple and quadruple zeta (both by PySCF), and Psi4's DLPNO-CCSD(T) less its local MP2 in triple zeta, with its normal cut-offs, but for a tight one on pairs and looser ones on triples. The bases are jun-cc-pV(n+d)Z for H, B to F and Al to Cl, cc-pwCVnZ for the d block, and aug-cc-pwCVnZ less its highest diffuse shell for the heavier p block, with core potentials from Cu on. The d block's outer cores and the heavier p block's d shells are correlated, and other cores are frozen. On 14 small reactions of ours, the local approximation was 0.014 eV (0.6% of their mean size) from canonical CCSD(T) on average, and at most 0.04 eV (3%), and bound every complex a little too weakly.", "charges_and_bond_orders": "Charges, Wiberg's bond orders (both in intrinsic atomic orbitals) and frontier levels are ωB97M-V's in SMD. Atoms are numbered by their lines in that point's own structure, and angles are in degrees.", "free_energies": "A free energy adds to each method's energy the zero-point and thermal terms of a rigid rotor and harmonic oscillator, with Grimme's free-rotor entropy for soft modes, at 1 mol/L. Each state is the lowest arrangement that was found for it, with no symmetry number or entropy of conformers, so values are for one bond. Changes of conformer and of hydrogen bonds, the moves of protons away from an intermediate's centre or within the reactants' and products' complexes, and a metal's uptake of water are all taken to be fast.", "barriers_and_rates": "The barrier is the largest rise in free energy along the path, from the separate reactants, their complex, or any intermediate that is reached before that rise's top. B3LYP-D4, with estimated thermal terms, judges which minima off the path are so reached. But where such a minimum seemed deep enough to raise the barrier, and its way in lay within about 30 kJ/mol of that top, ωB97M-V at 25 °C settles it for all methods. Every method's barrier is along the path that is lowest by ωB97M-V, which needn't be its own lowest. Rates are Eyring's, with no tunnelling or recrossing. The continuum is that of pure water at 25 °C at every temperature, which is a rough stand-in for a hot or concentrated bath, and its own entropy is counted in the energy. Bringing molecules together costs a gas's entropy here, so a barrier from the separate reactants probably grows too fast with temperature, by roughly 15 kJ/mol in 100 K, and these rates give no reliable activation energy."}, "known_errors": "These calculations missed their check against measurements, in every method. On 31 measured rates of molecules in water, ωB97M-V's barriers are 13 kJ/mol (17%) off on average, which is over a hundredfold in rate. It orders 49 of 53 clearly different pairs of molecules' rates rightly, but its differences are about as far off as the measured ones are large. Against 19 etch rates of Si, Ge and their compounds, each taken as one site's barrier, it's 27 kJ/mol (30%) off, and orders only 16 of 21 clear pairs rightly, so it doesn't predict selectivities. Its 22 activation energies are 30 kJ/mol (51%) too low on average. No molecule tested an oxidation, fluoride's attack on Si, or any bond of Si or Ge but Si–O, and nothing tested HfO₂, ZrO₂, a low-k film or any III–V compound but AlN. For bonds of Ge, ωB97M-V rightly makes SiGe slower than Si in TMAH, but with a barrier 40 kJ/mol (46%) too high. That of Ge in H₂O₂ is 57 (83%) too high, which wrongly makes it slower than Si there, though it really etches far faster. In our oxidations by peroxides, ωB97M-V is on average 14 kJ/mol (about 12% of the barrier) above CCSD(T) at 100 highest saddles whose O–O is over 1.7 Å, by up to 49, but on average level with it at 292 shorter ones. So a barrier with a long O–O is probably too high, and its choice between two mechanisms with unlike O–O lengths is unreliable. The products' complex is the lowest oxidised form that was found, which may lie further steps beyond the last saddle. In our own tests, three new searches in place of the one, with an earlier and less thorough way of following them up, moved 102 barriers by 4 kJ/mol (6%) on average, 13 of them by over 10, and by at most 26. Converging and vibrating the structures again in a triple-zeta basis on every atom moved 21 smaller cases' barriers by 1.2 kJ/mol (1.4%) on average, and by at most 4. The forces leave out the grid's response. Adding it, on a finer grid, moved 34 structures' free energies by 0.3 kJ/mol on average (0.4% of a typical barrier), and by at most 3.", "separate_reactants": {"about": "The zero of every level is the cluster alone at 1 mol/L, and the etchant together with its waters at 1 mol/L, each in the continuum. That leaves out the coming together of NH₃ and H₂O₂ from a dilute bath, whose free energy is +3 kJ/mol by ωB97M-V at 1 mol/L, from three waters round each.", "cluster": {"centre": "Ge2", "centre's_charge": -0.13, "centre's_neighbours": [{"atoms": "Ge2–H8", "group": "H, which leaves", "length_ang": 1.547, "bond_order": 0.97, "charge": -0.05}, {"atoms": "Ge2–Si1", "group": "SiH₃", "length_ang": 2.391, "bond_order": 0.99, "charge": 0.45, "angle_from_the_leaving_atom": 108}, {"atoms": "Ge2–Si3", "group": "SiH₃", "length_ang": 2.391, "bond_order": 0.99, "charge": 0.45, "angle_from_the_leaving_atom": 109}, {"atoms": "Ge2–Si4", "group": "SiH₃", "length_ang": 2.391, "bond_order": 0.99, "charge": 0.45, "angle_from_the_leaving_atom": 108}], "highest_filled_eV": -9.609, "lowest_empty_eV": 1.008}, "etchant_with_its_waters": {"molecules": "H₂O₂ + NH₃ + 3 H₂O", "highest_filled_eV": -10.094}}, "mechanism": "oxidation in one step", "lowest_path_found": [{"point": "the reactants' complex", "molecules": "GeSi₃H₁₀ + H₂O₂ + NH₃ + 3 H₂O", "free_energy_at_25_C_kJ_per_mol": {"ωB97M-V": 28.6, "PBE0-D3(BJ)": 28.9, "r²SCAN-D4": 29.5, "LC-ωPBE-D3(BJ)": 27.5, "ωB97M-V in C-PCM": 37.0}, "energy_without_thermal_terms_by_ωB97M-V_kJ_per_mol": -25.7, "centre": "Ge2", "centre's_charge": -0.13, "centre's_neighbours": [{"atoms": "Ge2–H5", "group": "H, which leaves", "length_ang": 1.54, "bond_order": 0.96, "charge": -0.05}, {"atoms": "Ge2–Si1", "group": "SiH₃", "length_ang": 2.391, "bond_order": 0.99, "charge": 0.45, "angle_from_the_leaving_atom": 108}, {"atoms": "Ge2–Si3", "group": "SiH₃", "length_ang": 2.391, "bond_order": 0.99, "charge": 0.44, "angle_from_the_leaving_atom": 110}, {"atoms": "Ge2–Si4", "group": "SiH₃", "length_ang": 2.39, "bond_order": 0.99, "charge": 0.45, "angle_from_the_leaving_atom": 109}]}, {"point": "saddle 1", "what": "Between the two ends of its descents, Ge2–O6 forms, H5–O6 forms, Ge2–H5 breaks, O6–O7 breaks and H28 moves from O10 to O7.", "unstable_mode_per_cm": "751i", "that_mode_mostly_changes": ["H5–O6", "Ge2–H5", "O6–O7"], "free_energy_at_25_C_kJ_per_mol": {"ωB97M-V": 152.2, "PBE0-D3(BJ)": 122.9, "r²SCAN-D4": 88.1, "LC-ωPBE-D3(BJ)": 171.8, "ωB97M-V in C-PCM": 166.9}, "energy_without_thermal_terms_by_ωB97M-V_kJ_per_mol": 103.1, "centre": "Ge2", "centre's_charge": -0.11, "centre's_neighbours": [{"atoms": "Ge2–H5", "group": "H, which leaves", "length_ang": 1.661, "bond_order": 0.62, "charge": 0.09}, {"atoms": "Ge2–Si1", "group": "SiH₃", "length_ang": 2.392, "bond_order": 0.98, "charge": 0.46, "angle_from_the_leaving_atom": 105}, {"atoms": "Ge2–Si3", "group": "SiH₃", "length_ang": 2.393, "bond_order": 0.99, "charge": 0.45, "angle_from_the_leaving_atom": 109}, {"atoms": "Ge2–Si4", "group": "SiH₃", "length_ang": 2.392, "bond_order": 0.99, "charge": 0.45, "angle_from_the_leaving_atom": 105}, {"atoms": "Ge2–O6", "group": "O(O)", "length_ang": 2.859, "bond_order": 0.16, "charge": -0.61, "hydrogen_bonds_accepted": 2, "angle_from_the_leaving_atom": 13}], "other_changing_bonds": [{"atoms": "H5–O6", "length_ang": 1.294, "bond_order": 0.32}, {"atoms": "O6–O7", "length_ang": 1.78, "bond_order": 0.63}]}, {"point": "the products' complex", "molecules": "GeSi₃H₁₀O + NH₃ + 4 H₂O", "free_energy_at_25_C_kJ_per_mol": {"ωB97M-V": -321.3, "PBE0-D3(BJ)": -320.3, "r²SCAN-D4": -317.8, "LC-ωPBE-D3(BJ)": -323.3, "ωB97M-V in C-PCM": -313.3}, "energy_without_thermal_terms_by_ωB97M-V_kJ_per_mol": -378.0, "centre": "Ge2", "centre's_charge": 0.29, "centre's_neighbours": [{"atoms": "Ge2–H5", "group": "H(O), which leaves", "length_ang": 2.412, "bond_order": 0, "charge": 0.37}, {"atoms": "Ge2–Si1", "group": "SiH₃", "length_ang": 2.402, "bond_order": 0.96, "charge": 0.43}, {"atoms": "Ge2–Si3", "group": "SiH₃", "length_ang": 2.402, "bond_order": 0.96, "charge": 0.43}, {"atoms": "Ge2–Si4", "group": "SiH₃", "length_ang": 2.397, "bond_order": 0.97, "charge": 0.44}, {"atoms": "Ge2–O6", "group": "OH", "length_ang": 1.853, "bond_order": 0.72, "charge": -0.81, "hydrogen_bonds_accepted": 2}], "imaginary_modes_counted_as_real_per_cm": ["38i"]}], "barrier": {"at_25_C_kJ_per_mol": {"ωB97M-V": 152.2, "PBE0-D3(BJ)": 122.9, "r²SCAN-D4": 88.1, "LC-ωPBE-D3(BJ)": 171.8, "ωB97M-V in C-PCM": 166.9}, "range_over_the_methods_kJ_per_mol": 83.7, "that_range_as_percent_of_ωB97M-V's_barrier": 55, "by_ωB97M-V_it_runs": "from the separate reactants to saddle 1", "its_parts_by_ωB97M-V_kJ_per_mol": {"energy_in_a_vacuum": 137.7, "the_continuum": -34.6, "zero_point_energy": -3.8, "thermal_enthalpy": 1.6, "minus_T_times_entropy": 51.2}, "the_same_rise_by_the_structures'_B3LYP-D4_kJ_per_mol": 115.2}, "rates": [{"celsius": 25, "barrier_by_ωB97M-V_kJ_per_mol": 152.2, "log10_of_the_rate_per_second_with_1_mol_per_L_of_etchant_with_its_parts_together": {"ωB97M-V": -13.9, "PBE0-D3(BJ)": -8.7, "r²SCAN-D4": -2.6, "LC-ωPBE-D3(BJ)": -17.3, "ωB97M-V in C-PCM": -16.4}}, {"celsius": 80, "barrier_by_ωB97M-V_kJ_per_mol": 162.0, "log10_of_the_rate_per_second_with_1_mol_per_L_of_etchant_with_its_parts_together": {"ωB97M-V": -11.1, "PBE0-D3(BJ)": -6.8, "r²SCAN-D4": -1.6, "LC-ωPBE-D3(BJ)": -14.0, "ωB97M-V in C-PCM": -13.3}}], "net_reaction": {"about": "That bond's reaction with the neutral reagent, between separate molecules in the continuum with no explicit water, each at 1 mol/L but for water, which is pure. The path's own products may differ from these, as by taking up water. Against eight measured equilibria, ωB97M-V's net reactions are 28 kJ/mol (109%) too favourable for the four in which HF replaces a borate's OH, and 6 (47%) off on average for the rest.", "smiles": "OO + [SiH3][GeH]([SiH3])[SiH3] >> O + [OH][Ge]([SiH3])([SiH3])[SiH3]", "free_energy_at_25_C_kJ_per_mol": {"ωB97M-V": -340.3, "PBE0-D3(BJ)": -335.9, "r²SCAN-D4": -337.1, "LC-ωPBE-D3(BJ)": -340.2, "CCSD(T)": -348.8, "ωB97M-V in C-PCM": -334.3}, "energy_without_thermal_terms_by_ωB97M-V_kJ_per_mol": -356.9}, "starts_in_the_search": 9147, "doubts": ["Some of these results are doubtful; see the notes after them."], "series": ["Ge–H, with H or SiH₃ on the centre, in which what changes is the number of SiH₃ groups on the centre", "Ge–H, with OH or SiH₃ on the centre, in which what changes is the number of SiH₃ groups on the centre", "Ge–H, with F or SiH₃ on the centre, in which what changes is the number of SiH₃ groups on the centre", "Ge–H, with SiH₃ or GeH₃ on the centre, in which what changes is the number of GeH₃ groups on the centre", "M–H with three M′H₃ groups, in which what changes is the elements M and M′", "Ge(SiH₃)₃–H with each etchant"], "structures_ang": {"the separate cluster": ["Si 1.517 1.681 0.146", "Ge -0.335 0.299 -0.470", "Si 0.434 -1.801 -1.315", "Si -1.781 -0.033 1.405", "H 1.044 3.000 0.644", "H 2.298 1.022 1.225", "H 2.415 1.908 -1.017", "H -1.134 1.016 -1.584", "H 1.203 -2.516 -0.263", "H -0.711 -2.656 -1.726", "H 1.320 -1.600 -2.492", "H -2.950 -0.870 1.029", "H -2.279 1.270 1.921", "H -1.041 -0.719 2.496"], "the reactants' complex": ["Si -2.008 2.229 1.809", "Ge -1.106 1.059 -0.072", "Si -2.636 -0.654 -0.737", "Si -0.716 2.570 -1.883", "H 0.231 0.426 0.358", "O 0.974 -2.578 0.157", "O 2.296 -2.630 0.732", "N -0.466 -1.961 2.294", "O 2.981 -0.033 0.963", "O 1.068 -1.177 -2.194", "O 2.684 0.918 -1.573", "H -3.317 2.839 1.455", "H -1.091 3.312 2.253", "H -2.219 1.296 2.947", "H -2.972 -1.538 0.411", "H -2.076 -1.490 -1.829", "H -3.893 -0.026 -1.222", "H -1.978 3.283 -2.211", "H -0.259 1.846 -3.096", "H 0.310 3.581 -1.515", "H 0.378 -2.339 0.970", "H 2.554 -1.666 0.801", "H -0.162 -2.489 3.115", "H -1.468 -2.132 2.185", "H -0.360 -0.969 2.523", "H 2.284 0.404 1.476", "H 2.913 0.368 0.059", "H 1.010 -1.681 -1.344", "H 1.423 -1.808 -2.838", "H 3.496 0.878 -2.100", "H 2.125 0.164 -1.894"], "saddle 1": ["Si -0.999 2.564 -3.007", "Ge -0.438 1.859 -0.792", "Si -2.298 0.863 0.339", "Si 0.571 3.583 0.524", "H 0.758 0.724 -0.994", "O 1.296 -0.411 -0.684", "O 2.317 -1.855 -0.480", "N 1.195 -0.382 1.985", "O -0.492 -2.629 2.475", "O 0.574 -3.723 0.224", "O -0.796 -1.910 -1.572", "H -1.494 1.405 -3.794", "H -2.065 3.601 -2.963", "H 0.193 3.134 -3.687", "H -3.086 1.924 1.021", "H -3.188 0.160 -0.619", "H -1.824 -0.103 1.363", "H -0.385 4.701 0.737", "H 0.963 3.033 1.849", "H 1.784 4.112 -0.152", "H 2.133 -0.535 2.366", "H 2.567 -1.944 -1.414", "H 0.829 0.499 2.356", "H 0.570 -1.167 2.270", "H 1.234 -0.343 0.907", "H -0.156 -3.101 1.671", "H -1.387 -2.338 2.240", "H 1.284 -3.067 -0.054", "H 1.006 -4.589 0.258", "H -0.607 -2.744 -1.107", "H -0.055 -1.321 -1.266"], "the products' complex": ["Si 0.052 -0.895 3.163", "Ge -0.838 -0.740 0.937", "Si -3.180 -0.208 0.876", "Si -0.238 -2.595 -0.458", "H -0.137 1.553 0.680", "O 0.032 0.696 0.155", "O 3.172 -1.128 -2.224", "N -0.425 2.939 1.577", "O -0.702 1.056 -2.413", "O 1.010 -0.480 -3.892", "O 2.707 0.285 0.154", "H 1.528 -1.049 3.093", "H -0.269 0.338 3.927", "H -0.528 -2.068 3.868", "H -3.624 -0.025 -0.529", "H -3.428 1.049 1.628", "H -3.964 -1.307 1.497", "H -0.518 -2.271 -1.879", "H 1.202 -2.918 -0.300", "H -1.048 -3.773 -0.055", "H 1.728 0.454 0.165", "H 2.411 -0.892 -2.801", "H 0.232 3.033 2.356", "H -1.363 2.927 1.985", "H -0.354 3.797 1.025", "H -0.430 0.964 -1.460", "H -0.620 2.001 -2.609", "H 1.320 0.061 -4.633", "H 0.394 0.108 -3.386", "H 3.010 -0.643 -1.384", "H 2.867 -0.267 0.934"]}, "notes_on_the_results": {"doubts": ["The structures' own method gives a barrier 37 kJ/mol lower, so ωB97M-V's own saddle may lie elsewhere."]}, "run_times": ["search by a learned potential (OrbMol-v2) plus a model of solvation (31 atoms): 1,036 s on 32 vCPUs (AMD EPYC).", "convergence of saddles, with the descents to their ends, by B3LYP-D4 in C-PCM water, in PySCF (31 atoms): 1,250 s on 16 vCPUs (AMD EPYC).", "relaxation of the lowest candidates by B3LYP-D4 in C-PCM water, in PySCF, 2 runs (31 atoms): 582 to 716 s each on 16 vCPUs (AMD EPYC, Intel Xeon).", "vibrations by B3LYP-D4 in C-PCM water, in PySCF, 3 runs (31 atoms): 1,049 to 1,223 s each on 32 vCPUs (AMD EPYC, Intel Xeon).", "search by a learned potential (OrbMol-v2) plus a model of solvation, 3 runs (14 to 17 atoms): 23 to 508 s each on 16 vCPUs (AMD EPYC).", "relaxation of the lowest candidates by B3LYP-D4 in C-PCM water, in PySCF, 5 runs (3 to 17 atoms): 17 to 174 s each on 4 vCPUs (AMD EPYC).", "vibrations by B3LYP-D4 in C-PCM water, in PySCF, 3 runs (14 to 17 atoms): 105 to 193 s each on 16 vCPUs (AMD EPYC, Intel Xeon).", "search by a learned potential (OrbMol-v2) plus a model of solvation, 2 runs (3 to 4 atoms): 10 to 60 s each on 4 vCPUs (AMD EPYC).", "vibrations by B3LYP-D4 in C-PCM water, in PySCF, 2 runs (3 to 4 atoms): 7 to 13 s each on 4 vCPUs (AMD EPYC).", "def2-TZVPD single points in PySCF, in four functionals in SMD water, and in ωB97M-V also in C-PCM and a vacuum, 3 runs (31 atoms): 814 to 976 s each on 8 vCPUs (Intel Xeon).", "def2-TZVPD single points in PySCF, in four functionals in SMD water, and in ωB97M-V also in C-PCM and a vacuum, 5 runs (3 to 17 atoms): 18 to 178 s each on 4 vCPUs (AMD EPYC)."]}